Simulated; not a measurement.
{"formula": "LaCoGa4", "space_group": "Cmcm", "property": "relaxed structure and formation energy", "method": {"name": "r²SCAN", "program": "dft", "known_error": "On alloys and other crystals with few anions or none in our tests, it missed measured formation enthalpies by 0.05 eV per atom and volumes by 1.5% on average. Its competing phases and elements may have used any of our builds. Put on one zero, their energies agreed within 0.13 meV per atom in nine of ten, but about one magnetic run in fifty ended in another state."}, "notes": ["A learned potential took the relaxation's first steps, and DFT finished it. No distortion of lower symmetry was looked for, except any that an order of spins or orbitals brings, so the crystal may be unstable against one.", "The hull is built from a list of measured and predicted phases of these elements, in the same method. Most of those were relaxed by a learned potential and then loosely by DFT, which in a few left the potential's cell as it was.", "In our tests the cohesive energies of 22 transition metals missed by 0.4 eV per atom on average, and a compound carries its elements' errors in proportion.", "The states at the Fermi level are averaged over about 0.1 eV.", "A label such as Ga1 counts that element's sites, in the structure's order.", "The formation energy is relative to double hcp La, ferromagnetic fcc Co (lower in r²SCAN than its usual form) and α-Ga.", "r²SCAN puts the magnetic metals Cr, Fe and Co too low in energy beside many of their compounds, so one that has been made can seem unstable, most of all where that element is among its competing phases. In our tests, the formation energies of CoSb, Co₂P, Zr₂Co, HfCo₂, FeGe, FeSi and Cr₃Si lay about 0.1 to 0.2 eV per atom above measured ones, but those of Pt's alloys with Cr or Fe (CrPt₃, FePt, FePt₃ and Fe₃Pt) lay about as far below."], "values": {"formation_energy_eV_per_atom": -0.48, "energy_above_hull_meV_per_atom": 41, "cohesive_energy_eV_per_atom": 3.82, "band_gap_eV": 0.0, "states_at_fermi_level_per_eV_per_atom": 0.37, "unenhanced_sommerfeld_coefficient_mJ_per_K2_per_mol_of_atoms": 0.86, "density_g_per_cm3": 7.28, "volume_Å3_per_atom": 18.13, "magnetic_order": "none", "dimensions_of_bonding": 3, "is_polar": false, "nearest_neighbours_Å": {"Co–Ga": 2.31, "Ga–Ga": 2.55, "La–Ga": 3.12}, "neighbours": {"La": "13 Ga at 3.12 to 3.33 Å and 2 Co at 3.32 Å", "Co": "7 Ga (1 at 2.31, 2 at 2.39 and 4 at 2.49 Å) and 2 La at 3.32 Å", "Ga1": "8 Ga (4 at 2.94, 2 at 3.12 and 2 at 3.27 Å) and 4 La at 3.22 Å [cuboctahedron]", "Ga2": "1 Co at 2.31 Å, 8 Ga (4 at 2.94 and 4 at 3.04 Å) and 3 La (1 at 3.12 and 2 at 3.31 Å) [distorted cuboctahedron]", "Ga3": "3 Co (1 at 2.39 and 2 at 2.49 Å), 6 Ga at 2.55 to 3.12 Å and 3 La (2 at 3.15 and 1 at 3.33 Å)"}, "shortest_distances_of_other_pairs_Å": {"Co–Co": 3.96}, "lowest_mixture_of_other_formulas": [{"formula": "La3Ga8", "space_group": "Immm", "share_of_atoms": 0.611, "formation_energy_eV_per_atom": -0.727, "structure_is_from": "Alexandria"}, {"formula": "CoGa", "space_group": "Pm-3m", "share_of_atoms": 0.222, "formation_energy_eV_per_atom": -0.189, "structure_is_from": "the Materials Project"}, {"formula": "CoGa2", "space_group": "P4/mmm", "share_of_atoms": 0.167, "formation_energy_eV_per_atom": -0.204, "structure_is_by_analogy": true}], "energy_above_that_mixture_meV_per_atom": 41}, "structure": {"cell": {"a": 4.158, "b": 16.026, "c": 6.53}, "sites": [["La", "4c", 0, 0.3854, 0.25], ["Co", "4c", 0, 0.7241, 0.25], ["Ga", "4a", 0, 0, 0], ["Ga", "4c", 0, 0.5799, 0.25], ["Ga", "8f", 0, 0.1937, 0.055]], "relaxed_in": "r²SCAN", "before_relaxation": {"source": "a calculated one from the Alexandria database", "space_group": "Cmcm", "cell": {"a": 4.218, "b": 16.02, "c": 6.562}, "sites": [["La", "4c", 0, 0.3839, 0.25], ["Co", "4c", 0, 0.724, 0.25], ["Ga", "4a", 0, 0, 0], ["Ga", "4c", 0, 0.5778, 0.25], ["Ga", "8f", 0, 0.1914, 0.0538]]}}, "notes_on_the_results": {"notes": ["Another structure of this formula, one built by analogy with a form of LaCoAl₄, in space group Pmma, lies 1 meV per atom above the crystal, which counts as a tie, and its volume is about 2% smaller.", "The relaxed crystal is itself among the listed phases, one built by analogy with a form of SmCoGa₄.", "No lower state came from starting with parallel or opposed spins."]}, "run_times": {"relaxation_and_ground_state": ["The learned potential PET-OMat, first guess at the structure, which DFT may not use (12 atoms): 9 s on 4 vCPUs (AMD EPYC).", "r²SCAN single point, 9 runs (12 atoms): from 13 s (162 k-points, light settings) to 56 s (162 k-points, spin-polarised, light settings) on 4 vCPUs (AMD EPYC), summing to 4.0 min.", "r²SCAN single point, 4 runs (24 atoms, spin-polarised, light settings): from 16 s (100 k-points) to 37 s (96 k-points) on 16 vCPUs (AMD EPYC), summing to 92 s.", "r²SCAN relaxation, 2 runs (12 atoms): 10 s (162 k-points, 6 steps) and 18 s (384 k-points, 4 steps) on 16 vCPUs (AMD EPYC).", "r²SCAN single point with band energies (12 atoms, 200 k-points, bands at 186 k-points): 17 s on 16 vCPUs (AMD EPYC).", "Together these used 53 vCPU-minutes."]}}